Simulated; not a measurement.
{"formula": "K2ReI2Br4", "space_group": "C2/m", "property": "Bader charges", "method": {"name": "r²SCAN+rVV10, with Bader's analysis of the density", "program": "our DFT code", "known_error": "In our tests on over 100 crystals, our DFT code's and VASP's mean charges of an element differed by 0.01 e in the median, and by about 0.3 e at most, in perchlorates, where our DFT code's match a calculation with all the electrons."}, "notes": ["A Bader charge is not an oxidation state: in a salt it's usually smaller, and in an alloy it also counts how the atoms share the space.", "Our own script averages the atoms' charges, and gives any maximum of the density on a bond between two like atoms of a non-metal or metalloid to those atoms.", "The values leave out spin–orbit coupling.", "The remaining notes are on the crystal's structure and ground state.", "Without a U, the gap in r²SCAN+rVV10 of a compound with moments on an open d shell can be several times too narrow.", "With spin–orbit coupling a gap in r²SCAN+rVV10 is usually too narrow, so it needn't be nearer the real one than the gap without.", "The magnetic orders were compared without spin–orbit coupling, which is strong on Re, and can change which is lowest.", "r²SCAN+rVV10 can choose the wrong magnetic order, or give one to a crystal that really has none."], "structure": {"cell": {"a": 13.063, "b": 7.392, "c": 7.538, "beta": 124.43}, "sites": [["K", "4i", 0.2499, 0, 0.7846], ["Re", "2a", 0, 0, 0], ["I", "4i", 0.2488, 0, 0.3155], ["Br", "8j", 0.0326, 0.2401, 0.7991]], "relaxed_in": "r²SCAN+rVV10", "starting_structure": "a calculated one, made by putting other elements into a structure from the Materials Project or the Crystallography Open Database and relaxing it with the learned potential PET-OMat"}, "values": {"mean_charges_e": {"K": 0.86, "Re": 1.33, "I": -0.43, "Br": -0.55}, "mean_basin_volumes_Å3": {"K": 22.9, "Re": 15.7, "I": 45.4, "Br": 36.9}}, "ground_state": {"method": "r²SCAN+rVV10", "program": "our DFT code", "energy_above_hull_meV_per_atom": 8, "magnetic_order": "antiferromagnetic"}, "run_times": {"this_property": ["Our DFT code, r²SCAN+rVV10 single point with Bader charges (18 atoms, 64 k-points, spin-polarised): 24 s on 16 vCPUs (AMD EPYC)."]}}